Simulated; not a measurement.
{"material": "monolayer ZrSe₂ on Pb(110)", "family": "contacts to monolayer semiconductors", "design": {"channel": "ZrSe2", "contact": "Pb", "face": "(110)"}, "system": "monolayer ZrSe₂ on Pb(110)", "channel": "ZrSe₂", "contact": "Pb", "contact_structure": "fcc", "contact_face": "(110)", "method": "One unstrained sheet on a slab of the contact, relaxed in r²SCAN+rVV10 by our DFT code, with 0.1 eV of Gaussian smearing, from a structure that the learned potential PET-MAD had chosen and relaxed. The free sheet's HSE06 band edges, with spin–orbit shifts from r²SCAN in VASP, are placed by the electrostatic potential at the sheet's innermost atoms. The values are the cells' weighted mean.", "check_against_measurements": {"summary": "Against published spectra of 18 monolayers on clean conductors (such as those of Bruix et al.), hole barriers were 0.20 eV off (root mean square, and 0.64 at worst), and the change from one channel to another 0.13 eV off, while three monolayer transistors' electron barriers (Xing et al. and Liu et al.) were 0.16 to 0.63 eV under the calculated ones. The change from one contact to another is much less sure: in those spectra it was 0.23 eV off, no better than predicting no change (0.20), and in devices, mostly of thicker flakes that were calculated as one sheet, it was 0.34 eV off against 0.42, a gain that rests on one laboratory's series, with only 5 of 14 large calculated changes measured at half their size or more. One more measured contact gave no result, as its relaxation didn't settle. A later comparison, with one spectrum each of MoSSe, WSSe, PtTe₂, phosphorene, arsenene and PbI₂ (such as that of Sakano et al.), was worse: their hole barriers were 0.38 eV off (0.73 for phosphorene), and a change of channel 0.41 eV, against 0.73 for predicting none. Beyond those, only the dichalcogenides of Mo and W, PtSe₂, InSe and GaSe were compared. The other properties, the metallic compounds and most of the other contacts weren't.", "properties": {"electron barrier": {"bar": "missed, with an error of 0.23 eV in a change of contact in spectra, against 0.20 for predicting no change, though it met the bar in devices and, over all the spectra, for a change of channel", "least_change_taken_as_resolved": "0.45 eV"}, "hole barrier": {"bar": "missed, with an error of 0.23 eV in a change of contact in spectra, against 0.20 for predicting no change, though it met the bar in devices and, over all the spectra, for a change of channel", "least_change_taken_as_resolved": "0.45 eV"}}, "failed": {"a barrier's change between two contacts, against spectra": "an error in a change of 0.23 eV, against a bar of 0.40 and 0.20 for predicting no change, though it beat that against devices"}}, "limits": "This is an ideal, clean and static contact to an undoped sheet, unlike a metal that is evaporated straight onto one. The free sheet's edges are moved rigidly, which leaves out the contact's screening of the gap and the mixing of their states. Barriers read from transistors can be far lower. Only pure Fe, Co and Ni have spin, and no charge density wave is looked for, though a contact's free top layer can relax into one. The sheet can shift one thin slab's work function by up to about 0.3 eV.", "caution": "Some of these results are doubtful; see the notes after them.", "definitions": "The electron barrier is the sheet's conduction edge less the Fermi level, and the hole barrier the Fermi level less its valence edge. The spacing is between the two facing planes of atoms. The work of separation parts the two without letting either relax.", "free_sheet": {"structure": "1T", "lattice_A": [3.792, 3.792], "ionisation_energy_eV": 6.015, "electron_affinity_eV": 4.972}, "values": {"electron_barrier_eV": 0.215, "hole_barrier_eV": 0.827, "work_function_of_slab_underside_eV": 3.781, "vacuum_level_change_on_adding_sheet_eV": 1.281, "rigid_work_of_separation_J_per_m2": 0.52, "spacing_between_outer_planes_A": 2.846}, "cells": [{"contact_thickness": "5 planes", "contact_strains": [0.0127, -0.0078], "area_A2": 174.37, "weight": 0.5, "values": {"electron_barrier_eV": 0.209, "hole_barrier_eV": 0.833, "work_function_of_slab_underside_eV": 3.807, "vacuum_level_change_on_adding_sheet_eV": 1.249, "rigid_work_of_separation_J_per_m2": 0.51, "spacing_between_outer_planes_A": 2.857}, "largest_force_eV_per_A": 0.04, "structure_from_learned_potential": {"cell_A": [[-1.896, 9.853, 0.0], [-17.065, -3.284, 0.0], [0.0, 0.0, 26.561]], "symbols": ["Zr", "Se", "Se", "Zr", "Se", "Se", "Zr", "Se", "Se", "Zr", "Se", "Se", "Zr", "Se", "Se", "Zr", "Se", "Se", "Zr", "Se", "Se", "Zr", "Se", "Se", "Zr", "Se", "Se", "Zr", "Se", "Se", "Zr", "Se", "Se", "Zr", "Se", "Se", "Zr", "Se", "Se", "Zr", "Se", "Se", "Pb", "Pb", "Pb", "Pb", "Pb", "Pb", "Pb", "Pb", "Pb", "Pb", "Pb", "Pb", "Pb", "Pb", "Pb", "Pb", "Pb", "Pb", "Pb", "Pb", "Pb", "Pb", "Pb", "Pb", "Pb", "Pb", "Pb", "Pb", "Pb", "Pb", "Pb", "Pb", "Pb", "Pb", "Pb", "Pb", "Pb", "Pb", "Pb", "Pb", "Pb", "Pb", "Pb", "Pb", "Pb", "Pb", "Pb", "Pb", "Pb", "Pb"], "positions_A": [[-33.785, 6.6, 17.984], [-33.82, 8.788, 19.525], [-31.908, 7.693, 16.354], [-35.708, 9.892, 17.951], [-35.709, 12.061, 19.527], [-33.802, 10.965, 16.333], [-30.002, 6.624, 17.978], [-30.03, 8.787, 19.55], [-28.116, 7.701, 16.35], [-31.928, 9.874, 17.98], [-31.919, 12.062, 19.543], [-30.008, 10.982, 16.391], [-33.819, 13.138, 17.982], [-33.798, 15.348, 19.522], [-31.91, 14.258, 16.42], [-26.223, 6.624, 17.975], [-26.224, 8.782, 19.561], [-24.325, 7.691, 16.348], [-28.13, 9.858, 18.006], [-28.112, 12.067, 19.552], [-26.216, 10.982, 16.431], [-30.015, 13.161, 18.017], [-30.012, 15.366, 19.537], [-28.12, 14.246, 16.42], [-22.438, 6.604, 17.971], [-22.418, 8.774, 19.549], [-20.532, 7.687, 16.355], [-24.328, 9.844, 18.004], [-24.305, 12.067, 19.536], [-22.422, 10.967, 16.42], [-26.204, 13.181, 18.018], [-26.219, 15.372, 19.542], [-24.332, 14.242, 16.369], [-18.65, 6.575, 17.967], [-18.621, 8.771, 19.527], [-16.738, 7.695, 16.383], [-20.52, 9.852, 17.995], [-20.522, 12.068, 19.517], [-18.633, 10.962, 16.378], [-22.413, 13.184, 17.978], [-22.428, 15.359, 19.533], [-20.54, 14.25, 16.322], [-0.829, 4.974, 13.579], [-0.1, -0.096, 13.658], [-4.272, 4.276, 13.536], [-3.502, -0.686, 13.65], [-7.672, 3.555, 13.583], [-6.895, -1.26, 13.58], [-11.073, 2.983, 13.659], [-10.295, -1.959, 13.529], [-14.478, 2.406, 13.672], [-13.739, -2.659, 13.56], [-16.777, 4.429, 11.966], [-15.834, -0.488, 12.019], [-3.162, 7.078, 11.976], [-2.154, 2.131, 11.981], [-6.573, 6.416, 12.028], [-5.57, 1.48, 11.882], [-9.929, 5.723, 12.044], [-9.024, 0.823, 11.879], [-13.33, 5.064, 11.993], [-12.447, 0.179, 11.973], [-13.652, -2.627, 10.254], [-14.6, 2.299, 10.254], [0.0, 0.0, 10.254], [-0.948, 4.926, 10.254], [-3.413, -0.657, 10.254], [-4.361, 4.27, 10.254], [-6.826, -1.314, 10.254], [-7.774, 3.613, 10.254], [-10.239, -1.97, 10.254], [-11.187, 2.956, 10.254], [-12.42, 0.164, 8.474], [-13.368, 5.091, 8.474], [-15.833, -0.493, 8.474], [-16.781, 4.434, 8.474], [-2.181, 2.135, 8.474], [-3.129, 7.061, 8.474], [-5.594, 1.478, 8.474], [-6.542, 6.404, 8.474], [-9.007, 0.821, 8.474], [-9.955, 5.747, 8.474], [-11.187, 2.956, 7.0], [-10.239, -1.97, 7.0], [-14.6, 2.299, 7.0], [-13.652, -2.627, 7.0], [-0.948, 4.926, 7.0], [0.0, 0.0, 7.0], [-4.361, 4.27, 7.0], [-3.413, -0.657, 7.0], [-7.774, 3.613, 7.0], [-6.826, -1.314, 7.0]]}, "structure_after_dft": {"cell_A": [[-1.896, 9.853, 0.0], [-17.065, -3.284, 0.0], [0.0, 0.0, 26.561]], "symbols": ["Zr", "Se", "Se", "Zr", "Se", "Se", "Zr", "Se", "Se", "Zr", "Se", "Se", "Zr", "Se", "Se", "Zr", "Se", "Se", "Zr", "Se", "Se", "Zr", "Se", "Se", "Zr", "Se", "Se", "Zr", "Se", "Se", "Zr", "Se", "Se", "Zr", "Se", "Se", "Zr", "Se", "Se", "Zr", "Se", "Se", "Pb", "Pb", "Pb", "Pb", "Pb", "Pb", "Pb", "Pb", "Pb", "Pb", "Pb", "Pb", "Pb", "Pb", "Pb", "Pb", "Pb", "Pb", "Pb", "Pb", "Pb", "Pb", "Pb", "Pb", "Pb", "Pb", "Pb", "Pb", "Pb", "Pb", "Pb", "Pb", "Pb", "Pb", "Pb", "Pb", "Pb", "Pb", "Pb", "Pb", "Pb", "Pb", "Pb", "Pb", "Pb", "Pb", "Pb", "Pb", "Pb", "Pb"], "positions_A": [[-33.79, 6.6, 18.006], [-33.814, 8.787, 19.545], [-31.915, 7.686, 16.378], [-35.713, 9.888, 17.977], [-35.715, 12.056, 19.553], [-33.804, 10.976, 16.375], [-30.005, 6.615, 17.994], [-30.024, 8.781, 19.562], [-28.123, 7.696, 16.376], [-31.922, 9.879, 17.994], [-31.92, 12.05, 19.572], [-30.005, 10.982, 16.414], [-33.819, 13.151, 18.027], [-33.804, 15.354, 19.553], [-31.908, 14.242, 16.444], [-26.223, 6.615, 17.986], [-26.223, 8.772, 19.575], [-24.33, 7.697, 16.375], [-28.124, 9.872, 18.023], [-28.113, 12.057, 19.583], [-26.211, 10.979, 16.446], [-30.014, 13.161, 18.054], [-30.015, 15.369, 19.558], [-28.122, 14.232, 16.437], [-22.44, 6.602, 17.979], [-22.421, 8.765, 19.568], [-20.532, 7.694, 16.38], [-24.321, 9.864, 18.036], [-24.309, 12.066, 19.569], [-22.422, 10.965, 16.435], [-26.211, 13.176, 18.042], [-26.221, 15.373, 19.556], [-24.336, 14.236, 16.394], [-18.654, 6.586, 17.993], [-18.628, 8.771, 19.554], [-16.737, 7.687, 16.411], [-20.52, 9.867, 18.024], [-20.525, 12.07, 19.547], [-18.638, 10.961, 16.399], [-22.425, 13.179, 17.999], [-22.434, 15.358, 19.548], [-20.542, 14.25, 16.363], [-0.924, 4.946, 13.536], [-0.004, -0.032, 13.584], [-4.364, 4.28, 13.512], [-3.421, -0.654, 13.574], [-7.776, 3.603, 13.527], [-6.823, -1.292, 13.531], [-11.169, 2.936, 13.565], [-10.221, -1.957, 13.51], [-14.572, 2.327, 13.568], [-13.641, -2.636, 13.54], [-16.782, 4.431, 12.006], [-15.828, -0.498, 12.024], [-3.158, 7.076, 12.0], [-2.162, 2.156, 12.015], [-6.567, 6.416, 12.013], [-5.576, 1.498, 11.972], [-9.953, 5.734, 12.029], [-8.998, 0.819, 11.953], [-13.346, 5.072, 12.023], [-12.421, 0.151, 11.991], [-13.652, -2.627, 10.206], [-14.6, 2.299, 10.206], [0.0, 0.0, 10.206], [-0.948, 4.926, 10.206], [-3.413, -0.657, 10.206], [-4.361, 4.27, 10.206], [-6.826, -1.314, 10.206], [-7.774, 3.613, 10.206], [-10.239, -1.97, 10.206], [-11.187, 2.956, 10.206], [-12.42, 0.164, 8.456], [-13.368, 5.091, 8.456], [-15.833, -0.493, 8.456], [-16.781, 4.434, 8.456], [-2.181, 2.135, 8.456], [-3.129, 7.061, 8.456], [-5.594, 1.478, 8.456], [-6.542, 6.404, 8.456], [-9.007, 0.821, 8.456], [-9.955, 5.747, 8.456], [-11.187, 2.956, 7.001], [-10.239, -1.97, 7.001], [-14.6, 2.299, 7.001], [-13.652, -2.627, 7.001], [-0.948, 4.926, 7.001], [0.0, 0.0, 7.001], [-4.361, 4.27, 7.001], [-3.413, -0.657, 7.001], [-7.774, 3.613, 7.001], [-6.826, -1.314, 7.001]]}}, {"contact_thickness": "6 planes", "contact_strains": [0.0127, -0.0078], "area_A2": 174.37, "weight": 0.5, "values": {"electron_barrier_eV": 0.221, "hole_barrier_eV": 0.821, "work_function_of_slab_underside_eV": 3.755, "vacuum_level_change_on_adding_sheet_eV": 1.313, "rigid_work_of_separation_J_per_m2": 0.531, "spacing_between_outer_planes_A": 2.834}, "largest_force_eV_per_A": 0.021, "structure_from_learned_potential": {"cell_A": [[-1.896, 9.853, 0.0], [-17.065, -3.284, 0.0], [0.0, 0.0, 28.425]], "symbols": ["Zr", "Se", "Se", "Zr", "Se", "Se", "Zr", "Se", "Se", "Zr", "Se", "Se", "Zr", "Se", "Se", "Zr", "Se", "Se", "Zr", "Se", "Se", "Zr", "Se", "Se", "Zr", "Se", "Se", "Zr", "Se", "Se", "Zr", "Se", "Se", "Zr", "Se", "Se", "Zr", "Se", "Se", "Zr", "Se", "Se", "Pb", "Pb", "Pb", "Pb", "Pb", "Pb", "Pb", "Pb", "Pb", "Pb", "Pb", "Pb", "Pb", "Pb", "Pb", "Pb", "Pb", "Pb", "Pb", "Pb", "Pb", "Pb", "Pb", "Pb", "Pb", "Pb", "Pb", "Pb", "Pb", "Pb", "Pb", "Pb", "Pb", "Pb", "Pb", "Pb", "Pb", "Pb", "Pb", "Pb", "Pb", "Pb", "Pb", "Pb", "Pb", "Pb", "Pb", "Pb", "Pb", "Pb", "Pb", "Pb", "Pb", "Pb", "Pb", "Pb", "Pb", "Pb", "Pb", "Pb"], "positions_A": [[-32.282, 5.038, 19.849], [-32.267, 7.216, 21.41], [-30.374, 6.105, 18.233], [-34.179, 8.283, 19.856], [-34.155, 10.49, 21.402], [-32.27, 9.404, 18.258], [-28.496, 5.015, 19.862], [-28.477, 7.217, 21.402], [-26.588, 6.118, 18.267], [-30.378, 8.286, 19.848], [-30.369, 10.494, 21.383], [-28.477, 9.406, 18.246], [-32.261, 11.602, 19.848], [-32.281, 13.781, 21.409], [-30.386, 12.692, 18.222], [-24.705, 5.0, 19.867], [-24.685, 7.218, 21.398], [-22.798, 6.122, 18.296], [-26.575, 8.313, 19.857], [-26.598, 10.504, 21.396], [-24.687, 9.414, 18.246], [-28.483, 11.61, 19.826], [-28.492, 13.774, 21.414], [-26.583, 12.692, 18.218], [-20.905, 5.006, 19.88], [-20.893, 7.222, 21.402], [-19.006, 6.113, 18.296], [-22.78, 8.338, 19.858], [-22.806, 10.508, 21.419], [-20.896, 9.413, 18.233], [-24.707, 11.604, 19.851], [-24.699, 13.778, 21.425], [-22.792, 12.688, 18.251], [-17.097, 5.02, 19.879], [-17.104, 7.222, 21.407], [-15.218, 6.109, 18.262], [-18.997, 8.339, 19.849], [-19.001, 10.503, 21.422], [-17.103, 9.399, 18.223], [-20.913, 11.585, 19.869], [-20.895, 13.778, 21.424], [-19.0, 12.689, 18.27], [-0.91, 4.925, 15.46], [-0.005, 0.031, 15.336], [-4.301, 4.302, 15.514], [-3.423, -0.686, 15.329], [-7.706, 3.64, 15.482], [-6.866, -1.354, 15.409], [-11.142, 2.986, 15.43], [-10.268, -1.986, 15.498], [-14.571, 2.325, 15.396], [-13.662, -2.61, 15.421], [-16.766, 4.446, 13.928], [-15.861, -0.433, 13.883], [-3.062, 7.022, 13.922], [-2.237, 2.164, 13.897], [-6.471, 6.329, 13.917], [-5.621, 1.479, 13.941], [-9.933, 5.705, 13.934], [-9.004, 0.84, 13.961], [-13.37, 5.116, 13.929], [-12.412, 0.222, 13.924], [-13.652, -2.627, 11.931], [-14.6, 2.299, 11.931], [0.0, 0.0, 11.931], [-0.948, 4.926, 11.931], [-3.413, -0.657, 11.931], [-4.361, 4.27, 11.931], [-6.826, -1.314, 11.931], [-7.774, 3.613, 11.931], [-10.239, -1.97, 11.931], [-11.187, 2.956, 11.931], [-12.42, 0.164, 10.397], [-13.368, 5.091, 10.397], [-15.833, -0.493, 10.397], [-16.781, 4.434, 10.397], [-2.181, 2.135, 10.397], [-3.129, 7.061, 10.397], [-5.594, 1.478, 10.397], [-6.542, 6.404, 10.397], [-9.007, 0.821, 10.397], [-9.955, 5.747, 10.397], [-11.187, 2.956, 8.438], [-10.239, -1.97, 8.438], [-14.6, 2.299, 8.438], [-13.652, -2.627, 8.438], [-0.948, 4.926, 8.438], [0.0, 0.0, 8.438], [-4.361, 4.27, 8.438], [-3.413, -0.657, 8.438], [-7.774, 3.613, 8.438], [-6.826, -1.314, 8.438], [-9.955, 5.747, 7.0], [-9.007, 0.821, 7.0], [-13.368, 5.091, 7.0], [-12.42, 0.164, 7.0], [-16.781, 4.434, 7.0], [-15.833, -0.493, 7.0], [-3.129, 7.061, 7.0], [-2.181, 2.135, 7.0], [-6.542, 6.404, 7.0], [-5.594, 1.478, 7.0]]}, "structure_after_dft": {"cell_A": [[-1.896, 9.853, 0.0], [-17.065, -3.284, 0.0], [0.0, 0.0, 28.425]], "symbols": ["Zr", "Se", "Se", "Zr", "Se", "Se", "Zr", "Se", "Se", "Zr", "Se", "Se", "Zr", "Se", "Se", "Zr", "Se", "Se", "Zr", "Se", "Se", "Zr", "Se", "Se", "Zr", "Se", "Se", "Zr", "Se", "Se", "Zr", "Se", "Se", "Zr", "Se", "Se", "Zr", "Se", "Se", "Zr", "Se", "Se", "Pb", "Pb", "Pb", "Pb", "Pb", "Pb", "Pb", "Pb", "Pb", "Pb", "Pb", "Pb", "Pb", "Pb", "Pb", "Pb", "Pb", "Pb", "Pb", "Pb", "Pb", "Pb", "Pb", "Pb", "Pb", "Pb", "Pb", "Pb", "Pb", "Pb", "Pb", "Pb", "Pb", "Pb", "Pb", "Pb", "Pb", "Pb", "Pb", "Pb", "Pb", "Pb", "Pb", "Pb", "Pb", "Pb", "Pb", "Pb", "Pb", "Pb", "Pb", "Pb", "Pb", "Pb", "Pb", "Pb", "Pb", "Pb", "Pb", "Pb"], "positions_A": [[-32.284, 5.034, 19.795], [-32.265, 7.211, 21.364], [-30.385, 6.119, 18.18], [-34.176, 8.295, 19.819], [-34.148, 10.488, 21.377], [-32.264, 9.41, 18.218], [-28.504, 5.015, 19.8], [-28.479, 7.21, 21.352], [-26.584, 6.123, 18.222], [-30.377, 8.296, 19.813], [-30.366, 10.497, 21.352], [-28.472, 9.406, 18.201], [-32.256, 11.6, 19.814], [-32.277, 13.788, 21.361], [-30.385, 12.684, 18.174], [-24.708, 5.007, 19.839], [-24.692, 7.22, 21.364], [-22.788, 6.116, 18.274], [-26.577, 8.316, 19.82], [-26.592, 10.507, 21.356], [-24.682, 9.406, 18.198], [-28.479, 11.602, 19.783], [-28.499, 13.772, 21.365], [-26.58, 12.699, 18.178], [-20.896, 5.014, 19.876], [-20.895, 7.232, 21.38], [-19.003, 6.102, 18.277], [-22.783, 8.334, 19.826], [-22.799, 10.51, 21.376], [-20.897, 9.407, 18.194], [-24.698, 11.601, 19.799], [-24.704, 13.766, 21.39], [-22.785, 12.705, 18.21], [-17.086, 5.024, 19.865], [-17.098, 7.233, 21.375], [-15.219, 6.1, 18.224], [-18.998, 8.334, 19.814], [-18.996, 10.504, 21.381], [-17.114, 9.404, 18.18], [-20.907, 11.592, 19.82], [-20.89, 13.767, 21.4], [-18.994, 12.704, 18.228], [-0.971, 4.919, 15.419], [0.008, 0.014, 15.322], [-4.363, 4.27, 15.421], [-3.397, -0.663, 15.319], [-7.771, 3.61, 15.379], [-6.809, -1.329, 15.371], [-11.189, 2.961, 15.369], [-10.231, -1.982, 15.42], [-14.618, 2.306, 15.381], [-13.647, -2.614, 15.374], [-16.758, 4.442, 13.922], [-15.874, -0.452, 13.896], [-3.074, 7.045, 13.916], [-2.224, 2.145, 13.901], [-6.487, 6.368, 13.912], [-5.621, 1.462, 13.924], [-9.939, 5.726, 13.917], [-9.02, 0.807, 13.93], [-13.365, 5.101, 13.921], [-12.436, 0.196, 13.92], [-13.652, -2.627, 11.926], [-14.6, 2.299, 11.926], [0.0, 0.0, 11.926], [-0.948, 4.926, 11.926], [-3.413, -0.657, 11.926], [-4.361, 4.27, 11.926], [-6.826, -1.314, 11.926], [-7.774, 3.613, 11.926], [-10.239, -1.97, 11.926], [-11.187, 2.956, 11.926], [-12.42, 0.164, 10.442], [-13.368, 5.091, 10.442], [-15.833, -0.493, 10.442], [-16.781, 4.434, 10.442], [-2.181, 2.135, 10.442], [-3.129, 7.061, 10.442], [-5.594, 1.478, 10.442], [-6.542, 6.404, 10.442], [-9.007, 0.821, 10.442], [-9.955, 5.747, 10.442], [-11.187, 2.956, 8.517], [-10.239, -1.97, 8.517], [-14.6, 2.299, 8.517], [-13.652, -2.627, 8.517], [-0.948, 4.926, 8.517], [0.0, 0.0, 8.517], [-4.361, 4.27, 8.517], [-3.413, -0.657, 8.517], [-7.774, 3.613, 8.517], [-6.826, -1.314, 8.517], [-9.955, 5.747, 7.109], [-9.007, 0.821, 7.109], [-13.368, 5.091, 7.109], [-12.42, 0.164, 7.109], [-16.781, 4.434, 7.109], [-15.833, -0.493, 7.109], [-3.129, 7.061, 7.109], [-2.181, 2.135, 7.109], [-6.542, 6.404, 7.109], [-5.594, 1.478, 7.109]]}}], "notes_on_the_results": {"known_limit": "For monolayer ZrSe₂ on Pb(110), the barriers depend on where in the sheet its HSE06 edges are lined up. If r²SCAN+rVV10's potential is read at the face that is away from the contact, in place of the innermost atoms, the electron barrier is about 0.13 eV lower, and the hole barrier as much higher, which is 13% of the sheet's gap. Which reading is the better is untested here, so that is an uncertainty, and not a correction. Both come from the same runs of our DFT code, and differ because the contact doesn't shift the potential evenly through the sheet.", "notes": ["in the slab's own method the sheet's conduction edge lies at +0.04 eV from the Fermi level, so with 0.1 eV of smearing electrons enter that band and hold the Fermi level there; the electron barrier uses HSE06's edge with its spin–orbit shift, which lies at +0.18 eV from that one"]}, "run_times": ["starting structure from the learned potential PET-MAD, 2 runs (92 to 102 atoms): 27 to 40 s each on 16 vCPUs (AMD EPYC).", "r²SCAN+rVV10 relaxation in our DFT code (92 atoms): 1,343 s on 16 vCPUs (AMD EPYC).", "r²SCAN+rVV10 single point in our DFT code, 2 runs (92 to 102 atoms): 124 to 133 s each on 60 vCPUs (AMD EPYC).", "r²SCAN+rVV10 single points on the whole and its two parts in our DFT code (92 atoms): 429 s on 16 vCPUs (AMD EPYC).", "r²SCAN+rVV10 relaxation in our DFT code (102 atoms): 328 s on 60 vCPUs (AMD EPYC).", "r²SCAN+rVV10 single points on the whole and its two parts in our DFT code (102 atoms): 313 s on 60 vCPUs (AMD EPYC)."]}